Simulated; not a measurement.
{"formula": "Ca5Pd2Ga", "space_group": "I4/mcm", "property": "plasma frequency and Fermi velocity", "method": {"name": "r²SCAN", "program": "The DFT code and BoltzTraP2 26.3.1", "known_error": "In our tests on 28 metals, its plasma frequencies missed the measured ones by 13% in the median and were mostly too high, most of all in the magnets Fe and FeSn, at 1.7 and 2.6 times the measured."}, "notes": ["BoltzTraP2 interpolated the bands from 6517 irreducible k-points. The sums over the Fermi surface are at 300 K, without spin–orbit coupling. The plasma frequency is Drude's, unscreened. All electrons are taken to have one mean free path λ, which isn't calculated. Correlations that make electrons heavier are left out."], "values": {"plasma_frequency_eV": 2.13, "rms_fermi_velocity_1e5_m_per_s": 4.18, "resistivity_times_mean_free_path_1e-16_ohm_m2": 48.1, "lowest_plasma_frequency_eV": 1.98, "highest_plasma_frequency_eV": 2.2, "resistivity_times_mean_free_path_along_best_axis_1e-16_ohm_m2": 45.1, "resistivity_times_mean_free_path_along_worst_axis_1e-16_ohm_m2": 55.8}, "structure": {"cell": {"a": 7.779, "c": 14.318}, "sites": [["Ca", "4c", 0, 0, 0], ["Ca", "16l", 0.1715, 0.6715, 0.1398], ["Pd", "8h", 0.376, 0.876, 0], ["Ga", "4a", 0, 0, 0.25]], "relaxed_in": "r²SCAN", "starting_structure": "a calculated one from the Alexandria database"}, "ground_state": {"method": "r²SCAN", "program": "dft", "energy_above_hull_meV_per_atom": 0, "magnetic_order": "none"}, "notes_on_the_results": {"notes": ["The plasma frequency is 2.20 eV in the ab plane and 1.98 along c, with a root mean square of 2.13. On their own k-mesh, these sums have 0.27 states per eV and atom at the Fermi level.", "The resistivity times λ is 45.1 × 10⁻¹⁶ Ω m² in the ab plane and 55.8 along c, with a harmonic mean of 48.1."]}, "run_times": {"this_property": ["r²SCAN single point with band energies, 20 runs (16 atoms, 5×5×5 k-mesh): from 11 s (bands at 27 k-points) to 94 s (bands at 1,087 k-points) on 16 vCPUs (AMD EPYC), summing to 17 min.", "BoltzTraP2, band interpolation and Boltzmann transport, 6 runs (16 atoms, 10 bands): from 3 s (27 irreducible k-points) to 53 s (2,266 irreducible k-points) on 4 vCPUs (AMD EPYC), summing to 80 s.", "BoltzTraP2, band interpolation and Boltzmann transport (16 atoms, 10 bands, 6,517 irreducible k-points): 3.0 min on 32 vCPUs (Intel Xeon).", "Together these used 6.3 vCPU-hours."]}}